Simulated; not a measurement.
{"formula": "VSbO5", "space_group": "C2/c", "property": "surface energy and band edges", "of": {"face": "(1 1 -1)", "terminations": ["half a plane of O, with 2 O at 0.39 Å beneath it as cut", "half a plane of O, with Sb at 0.85 Å beneath it as cut"]}, "method": {"name": "r²SCAN on a slab", "program": "dft"}, "notes": ["The cut leaves half of one plane on each side, and a face that ends in a whole plane can have very different values.", "The cut breaks 7.3 Sb–O (1.92 to 2.00 Å) bonds per nm², for the two new faces together.", "The slab's two sides differ, so its energy and stress are their means, and any pair of numbers is in the order of the terminations.", "The slab is bare and stoichiometric. A learned potential (PET-OMat) chose its cut.", "The values leave out spin–orbit coupling.", "The remaining notes are on the crystal's structure and ground state.", "In our tests on thirteen oxides of pentavalent V, the gap in r²SCAN was from 13% narrower than the measured one to 30% wider, and more often wider."], "caution": "Some of these results are doubtful; see the notes after them.", "structure": {"cell": {"a": 7.085, "b": 8.637, "c": 7.204, "beta": 113.9}, "sites": [["V", "4e", 0, 0.3366, 0.25], ["Sb", "4a", 0, 0, 0], ["O", "4e", 0, 0.9219, 0.25], ["O", "8f", 0.0769, 0.2147, 0.1091], ["O", "8f", 0.202, 0.4481, 0.406]], "relaxed_in": "r²SCAN", "starting_structure": "a calculated one, made by putting other elements into a structure from the Materials Project or the Crystallography Open Database and relaxing it with the learned potential PET-OMat", "slab": {"atoms": 140, "thickness_A": 24.6, "surface_cell": {"a": 7.79, "b": 11.17, "gamma": 109.8}}}, "values": {"mean_surface_energy_J_per_m2": null, "ionisation_energy_eV": null, "electron_affinity_eV": null}, "ground_state": {"method": "r²SCAN", "program": "dft", "energy_above_hull_meV_per_atom": 0, "magnetic_order": "none"}, "notes_on_the_results": {"notes": ["As cut, the slab has an electric field inside, from a polar cut or from charge that passes between its sides, and it wasn't relaxed. Another termination of this face needn't have one. Such a field tilts a slab's levels, and makes its energy depend on its thickness. So its figures are unreliable, and none is given as a value."], "on_the_method": {"known_error": "None applies, since it gives no value."}}, "run_times": {"this_property": ["The learned potential PET-OMat, first guess at the structure, which DFT may not use (14 atoms): 11 s on 4 vCPUs (AMD EPYC).", "The learned potential PET-OMat, screening and relaxations of candidate slabs, 3 runs (at most 128 atoms): from 2.0 min (1 face) to 20 min (13 faces) on 16 vCPUs (AMD EPYC), summing to 26 min.", "r²SCAN relaxation in a fixed cell, 6 runs (cell with vacuum): from 28 s (42 atoms, 9 k-points, 9 steps) to 3.0 min (84 atoms, 6 k-points, 21 steps) on 16 vCPUs, summing to 7.2 min.", "r²SCAN single point, 14 runs: from 6 s (28 atoms, 30 k-points) to 9.8 min (140 atoms, 35 k-points, cell with vacuum) on 16 vCPUs (AMD EPYC), summing to 20 min.", "r²SCAN single point, 5 runs: from 9 s (14 atoms, 60 k-points) to 29 s (56 atoms, 4 k-points, cell with vacuum) on 4 vCPUs (AMD EPYC), summing to 84 s.", "r²SCAN single point with band energies, 3 runs (cell with vacuum): from 35 s (42 atoms, 12 k-points, bands at 29 k-points) to 2.3 min (140 atoms, 6 k-points, bands at 17 k-points) on 16 vCPUs, summing to 3.8 min.", "r²SCAN single point with band energies, 2 runs (14 atoms, bands at 1 k-point): 7 s (45 k-points) and 8 s (48 k-points) on 4 vCPUs (AMD EPYC).", "HSE06 single point with band energies (14 atoms, 48 k-points, bands at 1 k-point): 16 s on 16 vCPUs (AMD EPYC).", "HSE06 single point, 3 runs (cell with vacuum): from 33 s (28 atoms, 6 k-points) to 2.6 min (84 atoms, 4 k-points) on 16 vCPUs (AMD EPYC), summing to 4.4 min.", "Together these used 17 vCPU-hours.", "These runs were for 5 cuts of its faces together."]}}